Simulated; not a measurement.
{"formula": "Sc7V9O24", "space_group": "P1", "property": "a calculation that gave no result", "of": {"calculation": "a switching path"}, "method": {"name": "a switching path, for the crystal as relaxed in r²SCAN+U (U = 1 eV on V)", "program": "The DFT code for the ground state"}, "notes": ["The remaining notes are on the crystal's structure and ground state.", "In our tests on oxides, the gap in r²SCAN with a U missed measured ones by 0.5 eV on average, and was about as often too wide as too narrow.", "r²SCAN+U can choose the wrong magnetic order, or give one to a crystal that really has none."], "caution": "The crystal's structure or ground state is in some doubt; see the notes after the results.", "structure": {"cell": {"a": 8.275, "b": 8.294, "c": 8.337, "alpha": 109.56, "beta": 109.8, "gamma": 108.78}, "sites": [["Sc", "1a", 0, 0, 0], ["Sc", "1a", 0.0405, 0.2144, 0.7518], ["Sc", "1a", 0.2498, 0.4637, 0.2855], ["Sc", "1a", 0.4938, 0.9976, 0.4994], ["Sc", "1a", 0.5287, 0.7836, 0.8189], ["Sc", "1a", 0.7466, 0.9583, 0.2851], ["Sc", "1a", 0.8196, 0.533, 0.7856], ["V", "1a", 0.0342, 0.7137, 0.2557], ["V", "1a", 0.0669, 0.4973, 0.5665], ["V", "1a", 0.2821, 0.7479, 0.0345], ["V", "1a", 0.286, 0.2492, 0.5353], ["V", "1a", 0.3151, 0.0295, 0.7827], ["V", "1a", 0.5314, 0.2784, 0.3124], ["V", "1a", 0.5671, 0.4929, 0.0681], ["V", "1a", 0.7802, 0.2508, 0.0401], ["V", "1a", 0.7881, 0.7426, 0.5316], ["O", "1a", 0.0099, 0.2604, -0.0016], ["O", "1a", 0.0136, 0.4954, 0.3151], ["O", "1a", 0.0157, 0.2185, 0.4906], ["O", "1a", 0.064, 0.9766, 0.7762], ["O", "1a", 0.0581, 0.4851, 0.8125], ["O", "1a", 0.0618, 0.7933, 0.0564], ["O", "1a", 0.2301, 0.9808, 0.5028], ["O", "1a", 0.2586, 0.2031, 0.2612], ["O", "1a", 0.2629, 0.7759, 0.787], ["O", "1a", 0.292, 0.7134, 0.2711], ["O", "1a", 0.3293, 0.5119, 0.5714], ["O", "1a", 0.3299, 0.2937, 0.8127], ["O", "1a", 0.5035, 0.6965, 0.0257], ["O", "1a", 0.5145, 0.0184, 0.2575], ["O", "1a", 0.5168, 0.5177, 0.2905], ["O", "1a", 0.5547, 0.0158, 0.7649], ["O", "1a", 0.5498, 0.287, 0.5774], ["O", "1a", 0.5456, 0.2291, 0.0674], ["O", "1a", 0.7396, 0.7394, 0.7533], ["O", "1a", 0.7491, 0.9756, 0.5454], ["O", "1a", 0.7744, 0.4727, -0.0041], ["O", "1a", 0.7922, 0.0247, 0.082], ["O", "1a", 0.8149, 0.505, 0.5158], ["O", "1a", 0.8297, 0.7479, 0.3082]], "relaxed_in": "r²SCAN+U (U = 1 eV on V)", "starting_structure": "a calculated one from the Materials Project"}, "ground_state": {"method": "r²SCAN+U", "program": "dft", "energy_above_hull_meV_per_atom": 13, "magnetic_order": "ferromagnetic", "kind_of_order_is_decided_in_this_method": false}, "notes_on_the_results": {"notes": ["The polarisation would be the change from a reference, a non-polar structure halfway to the reversed crystal, and each one that DFT was given couldn't be relaxed, or changed too far as it relaxed.", "The remaining notes are on the crystal's structure and ground state.", "The magnetic order is undecided, since the lowest states are too close to rank with confidence.", "The gap depends on the order: in r²SCAN+U and on the same k-points, another state, with opposed spins and no net moment, has a gap that is 0.09 eV wider."]}, "run_times": {"this_calculation": ["r²SCAN+U relaxation, 5 runs (40 atoms, spin-polarised): from 5 s (48 k-points, 2 steps) to 21 s (96 k-points, 8 steps) on one H100 GPU, summing to 63 s.", "r²SCAN+U relaxation, 5 runs (40 atoms, spin-polarised): from 2.0 min (3×3×3 k-mesh, 15 steps) to 8.0 min (96 k-points, 6 steps) on 16 vCPUs, summing to 19 min.", "r²SCAN+U single point, 2 runs (40 atoms, 96 k-points, spin-polarised): 8 to 9 s each on one H100 GPU.", "r²SCAN+U single point, 4 runs (40 atoms, 96 k-points, spin-polarised): 1.9 to 2.9 min each on 16 vCPUs, summing to 9.9 min.", "Together these used 7.7 vCPU-hours and 80 s of an H100."]}}